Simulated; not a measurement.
{"formula": "Li2ZnH4", "space_group": "Pnma", "property": "relaxed structure and formation energy", "method": {"name": "r²SCAN", "program": "dft", "known_error": "On compounds other than oxides and halides in our tests, it missed measured formation enthalpies by 0.06 eV per atom and volumes by 1.6% on average. Its competing phases and elements may have used any of our builds. Put on one zero, their energies agreed within 0.13 meV per atom in nine of ten, but about one magnetic run in fifty ended in another state."}, "notes": ["A learned potential took the relaxation's first steps, and DFT finished it. No distortion of lower symmetry was looked for, except any that an order of spins or orbitals brings, so the crystal may be unstable against one.", "The hull is built from a list of measured and predicted phases of these elements, in the same method. Most of those were relaxed by a learned potential and then loosely by DFT, which in a few left the potential's cell as it was.", "The formation energy leaves out zero-point energy, which matters with so much hydrogen.", "A label such as Li1 counts that element's sites, in the structure's order.", "The formation energy is relative to bcc Li, hcp Zn and H₂ molecules.", "The gap in r²SCAN is typically 20 to 30% too narrow, by our tests."], "structure": {"cell": {"a": 9.915, "b": 5.861, "c": 4.588}, "sites": [["Li", "4a", 0, 0, 0], ["Li", "4c", 0.2171, 0.25, 0.491], ["Zn", "4c", 0.4043, 0.25, 0.9261], ["H", "4c", 0.0554, 0.25, 0.7378], ["H", "4c", 0.4065, 0.25, 0.2756], ["H", "8d", 0.1654, 0.5278, 0.2636]], "relaxed_in": "r²SCAN", "before_relaxation": {"source": "a guess, made by putting other elements into another crystal's structure, and relaxing or resizing it with learned potentials", "space_group": "Pnma", "cell": {"a": 9.861, "b": 5.816, "c": 4.617}, "sites": [["Li", "4a", 0, 0, 0], ["Li", "4c", 0.2175, 0.25, 0.4935], ["Zn", "4c", 0.4039, 0.25, 0.9282], ["H", "4c", 0.0553, 0.25, 0.7375], ["H", "4c", 0.4084, 0.25, 0.2754], ["H", "8d", 0.166, 0.527, 0.2644]]}}, "values": {"formation_energy_eV_per_atom": -0.282, "energy_above_hull_meV_per_atom": 0, "cohesive_energy_eV_per_atom": 2.28, "band_gap_eV": 3.81, "gap_is_direct": false, "least_direct_gap_eV": 4.23, "density_g_per_cm3": 2.08, "volume_Å3_per_atom": 9.52, "magnetic_order": "none", "dimensions_of_bonding": 3, "is_polar": false, "nearest_neighbours_Å": {"Zn–H": 1.6, "Li–H": 1.96}, "neighbours": {"Li1": "6 H (2 at 1.97, 2 at 2.02 and 2 at 2.04 Å) [LiH₆ octahedron, angles 79 to 101°]", "Li2": "6 H at 1.96 to 2.15 Å [LiH₆ octahedron, angles 75 to 109°]", "Zn": "4 H (1 at 1.60, 2 at 1.65 and 1 at 1.68 Å) [ZnH₄ tetrahedron, angles 100 to 117°]", "H1": "1 Zn at 1.68 Å and 3 Li (1 at 1.96 and 2 at 1.97 Å)", "H2": "1 Zn at 1.60 Å and 3 Li (2 at 2.02 and 1 at 2.12 Å)", "H3": "1 Zn at 1.65 Å and 3 Li (1 at 2.00, 1 at 2.04 and 1 at 2.15 Å)"}, "shortest_distances_of_other_pairs_Å": {"Li–Zn": 2.62, "Li–Li": 2.93, "Zn–Zn": 3.56}, "lowest_mixture_of_other_formulas": [{"formula": "LiH", "space_group": "Fm-3m", "share_of_atoms": 0.571, "formation_energy_eV_per_atom": -0.468, "structure_is_from": "the Materials Project"}, {"formula": "H2", "share_of_atoms": 0.286}, {"formula": "Zn", "share_of_atoms": 0.143}], "energy_above_that_mixture_meV_per_atom": -15}, "notes_on_the_results": {"notes": ["Through its 6 H, Li1 shares edges with 4 Li and 2 Zn, and corners with 4 Li (Li–H–Li 117 to 125°) and 2 Zn. Through its 6 H, Li2 shares edges with 2 Li and 1 Zn, and corners with 8 Li (Li–H–Li 117 to 131°) and 4 Zn. Through its 4 H, Zn shares edges with 3 Li, and corners with 6 Li.", "Another structure of this formula, one built by analogy with a form of K₂ZnH₄, in space group Pnma too but with its atoms arranged differently, lies 55 meV per atom above the crystal.", "The relaxed crystal is itself among the listed phases, one built by analogy with a form of Li₂ZnCl₄.", "No moments survive from a start with parallel spins.", "The band gap is indirect, from a point near k = (0.44, 0.4, 0) to a point near k = (0, 0, 0.44). The least direct gap lies at a point near k = (0, 0, 0.33). Here k is in the reciprocal axes of the conventional cell."]}, "run_times": {"relaxation_and_ground_state": ["The learned potential PET-MAD, first guess at the structure, which DFT may not use (28 atoms): 18 s on 4 vCPUs (AMD EPYC).", "r²SCAN single point (28 atoms, 36 k-points, spin-polarised): 10 s on 4 vCPUs (AMD EPYC).", "r²SCAN single point (28 atoms, 144 k-points): 3 s on 16 vCPUs (AMD EPYC).", "r²SCAN relaxation (28 atoms, 36 k-points, 5 steps): 5 s on 16 vCPUs (AMD EPYC).", "r²SCAN single point with band energies, 2 runs (28 atoms, 36 k-points): 4 s (bands at 25 k-points) and 7 s (bands at 73 k-points) on 16 vCPUs.", "r²SCAN single point with band energies (28 atoms, 36 k-points, bands at 17 k-points): 5 s on 4 vCPUs (AMD EPYC).", "Together these used 7.3 vCPU-minutes."]}}